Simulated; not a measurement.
{"formula": "Ca3InGa2", "space_group": "P4/mmm", "property": "plasma frequency and Fermi velocity", "method": {"name": "r²SCAN", "program": "The DFT code and BoltzTraP2 26.3.1", "known_error": "In our tests on 28 metals, its plasma frequencies missed the measured ones by 13% in the median and were mostly too high, most of all in the magnets Fe and FeSn, at 1.7 and 2.6 times the measured."}, "notes": ["BoltzTraP2 interpolated the bands from 355 irreducible k-points. The sums over the Fermi surface are at 300 K, without spin–orbit coupling. The plasma frequency is Drude's, unscreened. All electrons are taken to have one mean free path λ, which isn't calculated. Correlations that make electrons heavier are left out."], "structure": {"cell": {"a": 3.706, "c": 11.167}, "sites": [["Ca", "1a", 0, 0, 0], ["Ca", "2g", 0, 0, 0.3187], ["In", "1d", 0.5, 0.5, 0.5], ["Ga", "2h", 0.5, 0.5, 0.1582]], "relaxed_in": "r²SCAN", "starting_structure": "a calculated one from the Alexandria database"}, "values": {"plasma_frequency_eV": 6.11, "rms_fermi_velocity_1e5_m_per_s": 9.31, "resistivity_times_mean_free_path_1e-16_ohm_m2": 12.5, "lowest_plasma_frequency_eV": 6.05, "highest_plasma_frequency_eV": 6.23, "resistivity_times_mean_free_path_along_best_axis_1e-16_ohm_m2": 12.3, "resistivity_times_mean_free_path_along_worst_axis_1e-16_ohm_m2": 12.6}, "ground_state": {"method": "r²SCAN", "program": "dft", "energy_above_hull_meV_per_atom": 42, "magnetic_order": "none"}, "notes_on_the_results": {"notes": ["The plasma frequency is 6.05 eV in the ab plane and 6.23 along c, with a root mean square of 6.11. On their own k-mesh, these sums have 0.42 states per eV and atom at the Fermi level.", "The resistivity times λ is 12.6 × 10⁻¹⁶ Ω m² in the ab plane and 12.3 along c, with a harmonic mean of 12.5."]}, "run_times": {"this_property": ["r²SCAN single point with band energies, 2 runs (6 atoms, 288 k-points): 8 s (bands at 60 k-points) and 10 s (bands at 140 k-points) on 4 vCPUs (AMD EPYC).", "r²SCAN single point with band energies, 3 runs (6 atoms, 288 k-points): from 7 s (bands at 320 k-points) to 11 s (bands at 355 k-points) on 16 vCPUs, summing to 29 s.", "BoltzTraP2, band interpolation and Boltzmann transport, 3 runs (6 atoms, 7 bands): from 11 s (140 irreducible k-points) to 17 s (355 irreducible k-points) on 4 vCPUs (Intel Xeon), summing to 43 s.", "Together these used 12 vCPU-minutes."]}}